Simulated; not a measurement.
{"formula": "RbTl2AuO2", "space_group": "Pnnm", "property": "electric field gradients and quadrupole couplings", "method": {"name": "r²SCAN+rVV10", "program": "dft", "known_error": "These runs use's own PAW data, which differ from the ground state's."}, "notes": ["The gradients are for atoms at rest. Vzz is the tensor's principal value of largest size. A coupling is the size of eQVzz/h, for the isotope's tabulated quadrupole moment Q (Stone, IAEA, INDC(NDS)-0833, 2021).", "Spin–orbit coupling is left out, which can move the gradients at and beside Tl and Au. In our tests it moved some heavy elements' by next to nothing, and Bi's in Bi₂Se₃ by over half.", "We haven't compared a gradient at Tl with measurement, so the known error doesn't cover it."], "caution": "Some of these results are doubtful; see the notes after them.", "structure": {"cell": {"a": 6.601, "b": 12.191, "c": 3.535}, "sites": [["Rb", "2a", 0, 0, 0], ["Tl", "4g", 0.3521, 0.2283, 0], ["Au", "2c", 0, 0.5, 0], ["O", "4g", 0.2303, 0.6079, 0]], "relaxed_in": "r²SCAN+rVV10", "starting_structure": "a calculated one, made by putting other elements into a structure from the Materials Project or the Crystallography Open Database and relaxing it with the learned potential PET-OMat"}, "values": {"sites": {"Rb": {"Vzz_1e21_V_per_m2": -8.93, "asymmetry": 0.97, "isotope": "87Rb", "quadrupole_coupling_size_MHz": 28.8, "highest_NQR_line_MHz": 16.5}, "Tl": {"Vzz_1e21_V_per_m2": 47.7, "asymmetry": 0.23}, "Au": {"Vzz_1e21_V_per_m2": -48.6, "asymmetry": 0.15, "Vzz_axis": "towards a neighbouring O", "isotope": "197Au", "quadrupole_coupling_size_MHz": 643, "highest_NQR_line_MHz": 323}, "O": {"Vzz_1e21_V_per_m2": 8.14, "asymmetry": 0.34, "isotope": "17O", "quadrupole_coupling_size_MHz": 5.04, "highest_NQR_line_MHz": 1.48}}}, "ground_state": {"method": "r²SCAN+rVV10", "program": "dft", "energy_above_hull_meV_per_atom": 89, "magnetic_order": "none"}, "notes_on_the_results": {"notes": ["Among the atoms of Au, Vzz lies along 2 different directions.", "By Löwdin's projections in the DFT code, Au's d orbitals hold 9.50 electrons, and dxy + dx²−y² − (dxz + dyz)/2 − dz² is +0.42, with z along the axis of Vzz. These counts move charge from anions to cations, so they compare only between sites with like neighbours, and to about 0.03 electron. A positive imbalance makes Vzz more positive, but uneven p orbitals, which aren't counted, often outweigh it.", "The gradient at Au is less sure than the known error says. Those of linear gold(I) were 11 to 38% too small, and those of square-planar gold(III) up to 1.9 mm/s off, most of all where the measured one is near zero.", "Where the asymmetry is near 1, Vzz's sign and axis say little.", "The remaining notes are on the crystal's structure and ground state.", "In our tests on compounds of Rh, Ir, Pd, Pt or Au with oxygen or a halogen, so narrow a gap in r²SCAN+rVV10 was typically 45 to 65% narrower than HSE06's, which may itself be too wide."]}, "run_times": {"this_property": ["r²SCAN+rVV10 single point with electric field gradients (12 atoms, 162 k-points): 36 s on 4 vCPUs (Intel Xeon).", "r²SCAN+rVV10 single point (12 atoms, 162 k-points): 24 s on 4 vCPUs (Intel Xeon).", "Together these used 4.0 vCPU-minutes."]}}